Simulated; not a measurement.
{"formula": "Tm3Ir", "space_group": "Pnma", "property": "surface energy and work function", "of": {"face": "(0 0 1)", "termination": "2 Tm, with Tm at 0.36 Å beneath it as cut"}, "method": {"name": "r²SCAN on a slab", "program": "our DFT code", "known_error": "In our r²SCAN tests, work functions were 0.2 eV too low on average and up to 0.7 (37 faces of 16 crystals), and five elements' mean surface energies within 21% of measurement; compounds' are untested."}, "notes": ["The surface stress is rough: in our test on one face of a metal, it went from 0.8 to 1.9 N/m with the mesh and the thickness.", "The cut breaks 25.2 Tm–Tm (3.40 to 3.67 Å) and 9.5 Tm–Ir (2.82 to 2.92 Å) bonds per nm², for the two new faces together.", "The slab is bare and stoichiometric. A learned potential (PET-OMat) chose its cut and starting positions, from which r²SCAN relaxed it. A reconstruction may have been missed, and no other thickness was tried.", "The values leave out spin–orbit coupling.", "The remaining notes are on the crystal's structure and ground state.", "Tm is calculated as trivalent, with its 4f electrons held in the core, so their moment and levels are left out. Its PAW file is pslibrary's, regenerated with an added f projector that was set by agreement with VASP.", "The ground state's values with spin–orbit coupling are our DFT code's without it, plus the changes that VASP finds in r²SCAN, since our DFT code can't add it with our PAW files that hold 4f electrons in the core."], "values": {"surface_energy_J_per_m2": 1.35, "work_function_eV": 2.79, "tensile_surface_stress_averaged_over_directions_N_per_m": 1.8, "outer_atoms_move_out_from_slab_middle_A": {"Tm": -0.05}}, "structure": {"cell": {"a": 7.11, "b": 8.924, "c": 6.347}, "sites": [["Tm", "4c", 0.0357, 0.25, 0.1208], ["Tm", "8d", 0.1754, 0.061, 0.6777], ["Ir", "4c", 0.3889, 0.25, 0.9664]], "relaxed_in": "r²SCAN", "starting_structure": "a calculated one from the Materials Project", "slab": {"atoms": 32, "thickness_A": 12.7, "surface_cell": {"a": 7.11, "b": 8.92, "gamma": 90.0}}}, "ground_state": {"method": "r²SCAN", "program": "our DFT code", "energy_above_hull_meV_per_atom": 0, "magnetic_order_without_4f_moments": "none"}, "notes_on_the_results": {"notes": ["Another cut of this face gives 1.43 J/m²."]}, "run_times": {"this_property": ["The learned potential PET-OMat, first guess at the structure, which DFT may not use (16 atoms): 8 s on 4 vCPUs (AMD EPYC).", "The learned potential PET-OMat, screening and relaxations of candidate slabs, 3 runs (at most 112 atoms): from 57 s (1 face) to 4.0 min (14 faces) on 16 vCPUs (AMD EPYC), summing to 6.1 min.", "Our DFT code, r²SCAN relaxation in a fixed cell, 4 runs (32 atoms, cell with vacuum): from 85 s (36 k-points, 5 steps) to 3.0 min (30 k-points, 5 steps) on 16 vCPUs (Intel Xeon), summing to 7.5 min.", "Our DFT code, r²SCAN single point, 7 runs: from 28 s (16 atoms, 630 k-points) to 2.4 min (32 atoms, 63 k-points, cell with vacuum) on 16 vCPUs, summing to 10 min.", "Together these used 6.4 vCPU-hours.", "These runs were for 4 cuts of its faces together."]}}